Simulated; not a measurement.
{"formula": "Ru2Rh5Pt5", "space_group": "C2/m", "property": "electric field gradients and quadrupole couplings", "method": {"name": "r²SCAN", "program": "dft", "known_error": "These runs use the DFT code's usual PAW data, as the ground state did."}, "notes": ["The gradients are for atoms at rest. Vzz is the tensor's principal value of largest size. A coupling is the size of eQVzz/h, for the isotope's tabulated quadrupole moment Q (Stone, IAEA, INDC(NDS)-0833, 2021). A site's number counts its element's sites in the structure's order.", "Spin–orbit coupling is left out, which can move the gradients at and beside Pt. In our tests it moved some heavy elements' by next to nothing, and Bi's in Bi₂Se₃ by over half.", "The gradients are those of the magnetic state, whose order, uneven filling of the orbitals or slight distortion can give a site a gradient or an asymmetry that the structure's symmetry forbids. Where it makes a site's atoms differ, the largest is given. An NQR line leaves out the hyperfine field of that order, which would split it.", "The remaining notes are on the crystal's structure and ground state.", "The magnetic orders were compared without spin–orbit coupling, which is strong on Ru, and can change which is lowest.", "r²SCAN can give a metal moments that are too large, or that the real one lacks, and can choose the wrong order."], "caution": "Some of these results are doubtful; see the notes after them.", "structure": {"cell": {"a": 11.58, "b": 3.855, "c": 8.634, "beta": 116.5}, "sites": [["Ru", "4i", 0.0848, 0, 0.7476], ["Rh", "2a", 0, 0, 0], ["Rh", "4i", 0.1665, 0, 0.4988], ["Rh", "4i", 0.2557, 0, 0.2538], ["Pt", "2d", 0, 0.5, 0.5], ["Pt", "4i", 0.333, 0, 0.9984], ["Pt", "4i", 0.4175, 0, 0.7483]], "relaxed_in": "r²SCAN", "starting_structure": "a calculated one from the Alexandria database"}, "values": {"sites": {"Ru": {"Vzz_1e21_V_per_m2": -1.32, "asymmetry": 0.95, "isotope": "101Ru", "quadrupole_coupling_size_MHz": 14.7, "highest_NQR_line_MHz": 3.92}, "Rh1": {"Vzz_1e21_V_per_m2": 0.31, "asymmetry": 0.49}, "Rh2": {"Vzz_1e21_V_per_m2": -0.64, "asymmetry": 0.36}, "Rh3": {"Vzz_1e21_V_per_m2": -0.79, "asymmetry": 0.63}, "Pt1": {"Vzz_1e21_V_per_m2": -1.61, "asymmetry": 0.52, "Vzz_axis": "towards a neighbouring Pt"}, "Pt2": {"Vzz_1e21_V_per_m2": -1.36, "asymmetry": 0.25, "Vzz_axis": "towards a neighbouring Pt"}, "Pt3": {"Vzz_1e21_V_per_m2": 1.8, "asymmetry": 0.35, "Vzz_axis": "along b"}}}, "ground_state": {"method": "r²SCAN", "program": "dft", "energy_above_hull_meV_per_atom": 30, "magnetic_order": "antiferromagnetic"}, "notes_on_the_results": {"notes": ["At Pt1, a coarser mesh of k-points changes the gradient by 10%.", "At Pt2, a coarser mesh of k-points changes the gradient by 6%.", "At Pt3, a coarser mesh of k-points changes the gradient by 10%.", "By Löwdin's projections in the DFT code, Pt1's d orbitals hold 8.82 electrons, and dxy + dx²−y² − (dxz + dyz)/2 − dz² is −0.01, with z along the axis of Vzz; Pt2's d orbitals hold 8.85 electrons, and dxy + dx²−y² − (dxz + dyz)/2 − dz² is −0.01, with z along the axis of Vzz; Pt3's d orbitals hold 8.87 electrons, and dxy + dx²−y² − (dxz + dyz)/2 − dz² is 0.00, with z along the axis of Vzz. These counts move charge from anions to cations, so they compare only between sites with like neighbours, and to about 0.03 electron. A positive imbalance makes Vzz more positive, but uneven p orbitals, which aren't counted, often outweigh it.", "The gradient at Pt1, Pt2 and Pt3 is what is left of large parts that cancel.", "At Ru, Rh1, Rh2 and Rh3, a coarser mesh of k-points may change the gradient by up to a quarter, or by 0.04 × 10²¹ V/m² where it is small.", "We haven't compared a gradient at Pt1, Pt2 and Pt3 with measurement, so the known error doesn't cover it.", "Where the asymmetry is near 1, Vzz's sign and axis say little."]}, "run_times": {"this_property": ["r²SCAN single point with electric field gradients (12 atoms, 1,152 k-points, spin-polarised): 9.3 min on 16 vCPUs (Intel Xeon).", "r²SCAN single point with electric field gradients on a coarser k-mesh as a check (12 atoms, 525 k-points, spin-polarised): 1.8 min on 16 vCPUs (Intel Xeon).", "r²SCAN single point (12 atoms, 525 k-points, spin-polarised): 5.0 min on 16 vCPUs (Intel Xeon).", "Together these used 4.3 vCPU-hours."]}}